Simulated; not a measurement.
{"formula": "Sr2FeMoO6", "space_group": "I4/m", "property": "surface energy and work function", "of": {"face": "(1 0 1)", "termination": "half a plane of Fe, with O at 1.03 Å beneath it as cut"}, "method": {"name": "r²SCAN on a slab", "program": "dft", "known_error": "In our r²SCAN tests on four faces of Fe and Ni, work functions were 0.25 to 1.0 eV too low, and Fe's mean surface energy matched measurement; other magnets' are untested."}, "notes": ["The slab was started in the crystal's magnetic order, and no other was tried at the face.", "The surface stress is rough: in our test on one face of a metal, it went from 0.8 to 1.9 N/m with the mesh and the thickness.", "The moments are sizes, for each element's outermost atoms, however deep those lie. Each is within a sphere whose radius is about 0.4 of its atom's shortest bond, so a change in that bond at the face changes the value by that alone.", "The cut leaves half of one plane on each side, and a face that ends in a whole plane can have very different values.", "The cut breaks 22.3 Sr–O (2.63 to 2.96 Å) and 11.1 Fe–O (2.02 to 2.03 Å) bonds per nm², for the two new faces together.", "In r²SCAN+U (U = 2.5 eV on Fe and 2.7 eV on Mo) the crystal has a gap of 0.30 eV. Here it's relaxed and cut without the U, which our slabs keep only for closed shells, or for magnets with a clear gap. The slab's d or f electrons may still have settled in other orbitals than the crystal's, which isn't checked directly.", "The slab's atoms weren't shaken in DFT, so any distortion that orders the orbitals at the face may have been missed. In our tests with a U on six faces whose ions have a choice of orbitals, shaking lowered two surface energies, by 12 and 23%.", "The slab is bare and stoichiometric. A learned potential (PET-OMat) chose its cut and starting positions, from which r²SCAN relaxed it. A reconstruction may have been missed, and no other thickness was tried.", "The remaining notes are on the crystal's structure and ground state.", "Without a U, r²SCAN can turn an insulating oxide or halide with moments into a metal.", "r²SCAN can give a metal moments that are too large, or that the real one lacks, and can choose the wrong order."], "caution": "The crystal's structure or ground state is in some doubt; see the notes after the results.", "structure": {"cell": {"a": 5.557, "c": 7.935}, "sites": [["Sr", "4d", 0, 0.5, 0.25], ["Fe", "2a", 0, 0, 0], ["Mo", "2b", 0, 0, 0.5], ["O", "4e", 0, 0, 0.2554], ["O", "8h", 0.2254, 0.2851, 0]], "relaxed_in": "r²SCAN", "starting_structure": "a calculated one from the Materials Project", "slab": {"atoms": 60, "thickness_A": 13.7, "surface_cell": {"a": 5.58, "b": 9.64, "gamma": 89.7}}}, "values": {"surface_energy_J_per_m2": 1.11, "work_function_eV": 3.33, "tensile_surface_stress_averaged_over_directions_N_per_m": -1.6, "outer_atoms_move_out_from_slab_middle_A": {"Fe": -0.55}, "moment_within_spheres_of_topmost_atoms_μB": {"Fe": 3.01}, "their_moment_within_spheres_in_the_crystal_μB": {"Fe": 3.73}}, "ground_state": {"method": "r²SCAN", "program": "dft", "energy_above_hull_meV_per_atom": 0, "magnetic_order": "ferrimagnetic"}, "notes_on_the_results": {"notes": ["Another cut of this face gives 1.19 J/m², as the mean of its two sides.", "The remaining notes are on the crystal's structure and ground state.", "The Fe ions lie on a symmetry axis and, by a rough count from the net moment, may have their d level partly filled. Uniform strains that split it led to no clearly lower state, but no run started from a Jahn–Teller distortion that alternates from ion to ion. So r²SCAN could have missed a gap that needs such a distortion, or an order of the orbitals or charges."]}, "run_times": {"this_property": ["The learned potential PET-OMat, first guess at the structure, which DFT may not use (10 atoms): 13 s on 4 vCPUs (AMD EPYC).", "The learned potential PET-OMat, screening and relaxations of candidate slabs, 3 runs (at most 96 atoms): from 99 s (1 face) to 4.9 min (12 faces) on 16 vCPUs, summing to 8.7 min.", "r²SCAN relaxation in a fixed cell, 5 runs (spin-polarised, cell with vacuum): from 70 s (30 atoms, 49 k-points, 8 steps) to 3.1 min (60 atoms, 28 k-points, 7 steps) on 16 vCPUs (AMD EPYC), summing to 11 min.", "r²SCAN single point, 10 runs (spin-polarised): from 64 s (10 atoms, 1,500 k-points) to 4.7 min (60 atoms, 60 k-points, cell with vacuum) on 16 vCPUs, summing to 21 min.", "Together these used 11 vCPU-hours.", "These runs were for 5 cuts of its faces together."]}}